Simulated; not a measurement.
{"formula": "MnCr3Se8", "space_group": "R-3m", "property": "magnetic ground state among collinear orders", "method": {"name": "r²SCAN+rVV10", "program": "dft", "known_error": "On metals of V to Ni other than oxides and halides in our tests, it told rightly whether a magnet has a net moment or is an antiferromagnet in 82 of 96, made strong magnets' net moments 14% too large on average, and gave moments to 13 of 22 that have no magnetic order. Its competing phases and elements may have used any of our builds. Put on one zero, their energies agreed within 0.13 meV per atom in nine of ten, but about one magnetic run in fifty ended in another state."}, "notes": ["The moments are spins alone, and a site's is that within a sphere whose radius is about 0.4 of its atom's shortest bond.", "A label such as Se1 counts that element's sites, in the structure's order.", "The polarisation is averaged over about 0.1 eV.", "Moments that are too large can reverse the polarisation's sign, as they do in iron.", "In our tests, without rVV10, r²SCAN made most magnetic metals' net moments too large, a few by over half. A weak moment can be several times too large, and even a large one may not be real.", "Without a U, r²SCAN+rVV10 can turn an insulating sulfide or selenide with moments into a metal, as r²SCAN did GaV₄S₈ in our tests, though most such metals had no gap in HSE06 either."], "caution": "Some of these results are doubtful; see the notes after them.", "structure": {"cell": {"a": 6.996, "c": 17.805}, "sites": [["Mn", "3a", 0, 0, 0], ["Cr", "9e", 0.5, 0, 0], ["Se", "6c", 0, 0, 0.2517], ["Se", "18h", 0.1655, 0.8345, 0.0812]], "relaxed_in": "r²SCAN+rVV10", "starting_structure": "a calculated one from the Alexandria database"}, "values": {"magnetic_order": "ferromagnetic", "kind_of_order_is_decided_in_this_method": true, "net_moment_μB_per_formula_unit": 9.98, "magnetisation_T": 0.46, "site_moments_μB": {"Mn": 3.23, "Cr": 2.69, "Se1": -0.21, "Se2": -0.2}, "spin_polarisation_at_fermi_level_percent": 52, "list_of_orders": [{"order": "parallel spins", "energy_meV_per_magnetic_atom": 0}, {"order": "spins opposed in none of the Cr–Mn pairs at 3.49 Å, none of the Cr–Cr pairs at 3.49 Å and half of the Cr–Mn pairs at 6.28 Å", "energy_meV_per_magnetic_atom": 7.6}, {"order": "spins opposed in none of the Cr–Mn pairs at 3.49 Å, none of the Cr–Cr pairs at 3.49 Å and all of the Cr–Mn pairs at 6.28 Å", "energy_meV_per_magnetic_atom": 19.7}, {"order": "Cr opposed to Mn (spins opposed in all of the Cr–Mn pairs at 3.49 Å, none of the Cr–Cr pairs at 3.49 Å and all of the Cr–Mn pairs at 6.28 Å)", "energy_meV_per_magnetic_atom": 65}]}, "ground_state": {"method": "r²SCAN+rVV10", "program": "dft", "energy_above_hull_meV_per_atom": 35}, "notes_on_the_results": {"notes": ["By their coarse meshes of k-points, the list's energies can be several meV off.", "This is the lowest state found from 16 collinear starts. The list's distances and energies, per Mn or Cr atom, are from rougher runs with fewer k-points, on the structure relaxed from parallel spins. With the two compared states relaxed and with the full k-points, the best other state lies 4.1 meV per Mn or Cr atom higher. The best other state turns over less often than the simplest orders do, as with two layers up and two down, or unevenly, as with one spin in four. Against parallel spins, the lowest of the simplest lies at +18.0 meV per Mn or Cr atom with the full k-points. The list leaves out further states, from +62 up."]}}